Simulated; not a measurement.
{"formula": "Ag2HgGeSe2S2", "space_group": "Fmm2", "property": "electric field gradients and quadrupole couplings", "method": {"name": "r²SCAN+rVV10", "program": "dft", "known_error": "These runs use's own PAW data, which differ from the ground state's."}, "notes": ["The gradients are for atoms at rest. Vzz is the tensor's principal value of largest size. A coupling is the size of eQVzz/h, for the isotope's tabulated quadrupole moment Q (Stone, IAEA, INDC(NDS)-0833, 2021).", "Spin–orbit coupling is left out, which can move the gradients at and beside Hg. In our tests it moved some heavy elements' by next to nothing, and Bi's in Bi₂Se₃ by over half.", "We haven't compared a gradient at Hg with measurement, so the known error doesn't cover it.", "The remaining notes are on the crystal's structure and ground state.", "The ground state's two gaps alone don't show whether spin–orbit coupling has inverted the bands.", "r²SCAN+rVV10 puts Cu's and Ag's filled d levels too high, so such a compound's gap is typically 0.6 to 1.1 eV too narrow, and can close."], "caution": "Some of these results are doubtful; see the notes after them.", "structure": {"cell": {"a": 8.002, "b": 8.258, "c": 11.813}, "sites": [["Ag", "8b", 0.25, 0.25, 0], ["Hg", "4a", 0, 0, 0.2386], ["Ge", "4a", 0, 0, 0.731], ["Se", "8c", 0, 0.2259, 0.855], ["S", "8d", 0.2242, 0, 0.6176]], "relaxed_in": "r²SCAN+rVV10", "starting_structure": "a calculated one from the Open Quantum Materials Database"}, "values": {"sites": {"Ag": {"Vzz_1e21_V_per_m2": 5.55, "asymmetry": 0.38}, "Hg": {"Vzz_1e21_V_per_m2": 15.0, "asymmetry": 0.59, "Vzz_axis": "along c", "isotope": "201Hg", "quadrupole_coupling_size_MHz": 141, "highest_NQR_line_MHz": 74.4}, "Ge": {"Vzz_1e21_V_per_m2": 1.19, "asymmetry": 0.37, "isotope": "73Ge", "quadrupole_coupling_size_MHz": 5.62, "highest_NQR_line_MHz": 0.926}, "Se": {"Vzz_1e21_V_per_m2": 28.5, "asymmetry": 0.98}, "S": {"Vzz_1e21_V_per_m2": 12.1, "asymmetry": 0.42, "isotope": "33S", "quadrupole_coupling_size_MHz": 20.2, "highest_NQR_line_MHz": 10.4}}}, "ground_state": {"method": "r²SCAN+rVV10", "program": "dft", "energy_above_hull_meV_per_atom": 26, "magnetic_order": "none"}, "notes_on_the_results": {"notes": ["Where the asymmetry is near 1, Vzz's sign and axis say little."]}, "run_times": {"this_property": ["r²SCAN+rVV10 single point with electric field gradients (8 atoms, 200 k-points): 57 s on 4 vCPUs (Intel Xeon)."]}}